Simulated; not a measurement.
{"formula": "MgMo2O4", "space_group": "Fd-3m", "property": "lattice thermal conductivity", "of": {"temperature_K": 300}, "method": {"name": "the phonons' Boltzmann equation with three-phonon, four-phonon and isotope scattering but none by spins, and wave-like tunnelling between branches, on forces from r²SCAN+U", "program": "The DFT code, phono3py 4.13 and FourPhonon 1.3, with our own scripts for the force constants", "known_error": "In our test of r²SCAN near 300 K on 44 crystals that are bonded in three dimensions, it lay typically 13% above single crystals' measured values and 50% above polycrystals', and one in ten was off by a factor of 2. None of those was a metal or a magnet, or held hydrogen."}, "notes": ["The crystal is taken as perfectly ordered, and any mixing of its elements on one kind of site, as in a solid solution, would usually lower the conductivity, and greatly if their masses differ widely.", "The conductivity is a mean over directions, for the perfect lattice as it is at 0 K, whether or not that survives to this temperature.", "The force constants were fitted to the forces in 22 randomly displaced supercells, with Born charges found by perturbation theory with PBEsol+U, on the crystal as relaxed in that, with a U of 4.38 eV on Mo.", "The strongest bonds set the cubic forces' share, which says little of a loosely held atom.", "The carriers' medians are weighted by the heat that each mode carries, and that of the free path needn't be the product of the other two. These medians follow whichever modes still carry the heat, so more scattering can raise them.", "Branches are counted from the lowest at each wavevector.", "The phonons' mesh has 729 wavevectors, and a listed mode's share of the heat is that of all its equivalent wavevectors together. The modes nearest Γ also stand for the longer waves that the mesh misses, so their shares, and those of the lowest frequencies, depend on the mesh. The four-phonon rates are sampled at random, so the lifetime and share of a mode that is scattered mostly that way can be far off.", "Tunnelling between branches is in the conductivity, and is left out of the shares of the heat and of the medians.", "The grains' walls are taken to scatter every phonon.", "The heat capacity and the diffusivity too are the vibrations' alone.", "Wavevectors q are in the reciprocal axes of the conventional cell.", "The remaining notes are on the crystal's structure and ground state.", "The gap in r²SCAN+U may be too narrow, but a U on Mo or W can also open a gap in a crystal that is really a metal.", "r²SCAN+U can choose the wrong magnetic order, or give one to a crystal that really has none."], "caution": "The crystal's structure or ground state is in some doubt; see the notes after the results.", "structure": {"origin_choice": 2, "cell": {"a": 8.783}, "sites": [["Mg", "8a", 0.125, 0.125, 0.125], ["Mo", "16d", 0.5, 0.5, 0.5], ["O", "32e", 0.2558, 0.2558, 0.2558]], "relaxed_in": "r²SCAN+U (U = 2.7 eV on Mo)", "starting_structure": "a calculated one from the Materials Project"}, "values": {"conductivity_W_per_m_K": 31, "isotopically_pure_conductivity_W_per_m_K": 33, "conductivity_in_100_nm_grains_W_per_m_K": 13, "frequency_below_which_heat_is_carried_in_100_nm_grains_cm-1": {"50%": 93, "90%": 198}, "percent_of_heat_by_the_lowest_three_branches_in_100_nm_grains": 68, "lattice_thermal_diffusivity_mm2_per_s": 12, "isochoric_heat_capacity_MJ_per_m3_K": 2.59, "heat_carriers": {"median_free_path_nm": 180, "median_speed_km_per_s": 3.1, "median_lifetime_ps": 48, "percent_of_heat_capacity_that_carries_half_the_heat": 1.0}, "frequency_below_which_heat_is_carried_cm-1": {"50%": 67, "90%": 149}, "percent_of_heat_by_frequency_cm-1": {"0 to 40": 19, "40 to 60": 26, "60 to 80": 17, "80 to 100": 14, "100 to 120": 7, "120 to 140": 5, "140 to 160": 4, "160 to 180": 2, "180 to 200": 2, "over 200": 4}, "percent_of_heat_by_branch": {"1": 28, "2": 32, "3": 25, "4": 2, "5": 3, "6": 2, "7 to 42": 8}, "modes_that_carry_the_most_heat": [{"branch": 3, "at": "q = (1/9, 1/9, 1/9)", "equivalent_wavevectors": 8, "frequency_cm-1": 45, "speed_km_per_s": 6.1, "lifetime_ps": 97, "percent_of_heat": 5.8}, {"branch": 1, "at": "q = (1/9, 1/9, 1/9)", "equivalent_wavevectors": 8, "frequency_cm-1": 23, "speed_km_per_s": 3.1, "lifetime_ps": 340, "percent_of_heat": 5.0}, {"branch": 2, "at": "q = (1/9, 1/9, 1/9)", "equivalent_wavevectors": 8, "frequency_cm-1": 23, "speed_km_per_s": 3.1, "lifetime_ps": 340, "percent_of_heat": 5.0}, {"branch": 3, "at": "q = (1/3, 1/9, 1/9)", "equivalent_wavevectors": 24, "frequency_cm-1": 87, "speed_km_per_s": 5.8, "lifetime_ps": 37, "percent_of_heat": 4.2}, {"branch": 3, "at": "q = (2/9, 2/9, 0)", "equivalent_wavevectors": 12, "frequency_cm-1": 74, "speed_km_per_s": 5.9, "lifetime_ps": 60, "percent_of_heat": 3.8}, {"branch": 3, "at": "q = (2/9, 0, 0)", "equivalent_wavevectors": 6, "frequency_cm-1": 55, "speed_km_per_s": 6.3, "lifetime_ps": 78, "percent_of_heat": 3.5}, {"branch": 2, "at": "q = (1/3, 1/9, 1/9)", "equivalent_wavevectors": 24, "frequency_cm-1": 43, "speed_km_per_s": 3.3, "lifetime_ps": 95, "percent_of_heat": 3.4}, {"branch": 2, "at": "q = (2/9, 2/9, 0)", "equivalent_wavevectors": 12, "frequency_cm-1": 39, "speed_km_per_s": 3.2, "lifetime_ps": 150, "percent_of_heat": 2.9}], "heat_capacity_weighted_anharmonic_linewidth_percent_of_frequency": 0.5, "cubic_forces_at_classical_thermal_displacements_percent_of_harmonic": 17, "four_phonon_percent_of_heat_carrying_phonons_scattering": 20, "tunnelling_percent_of_conductivity": 2}, "ground_state": {"method": "r²SCAN+U", "program": "dft", "energy_above_hull_meV_per_atom": 0, "magnetic_order": "antiferromagnetic"}, "notes_on_the_results": {"notes": ["The forces are those of the antiferromagnetic state that was calculated, at 0 K. Its spins then have less symmetry than the crystal, so the fit averages the force constants over their domains, and misses the harmonic forces by 12.7%. Heat that the spins carry is left out, and so is their scattering of phonons. That scattering would lower the lattice's part, above all where the spins are disordered. In our test at 300 K, MnF₂, MnO and MnTe, and NiO and Fe₂O₃ with a U, came out at 0.7 to 1.4 times their measured conductivities, but Cr₂O₃ at 3.4 times.", "The conductivity would be 26% higher without four-phonon scattering, and 1% higher in the relaxation-time approximation.", "Our own correction for the longest sound waves, which phono3py's mesh samples poorly, gives 13% of the conductivity.", "Tunnelling isn't calculated again for the mean values without four-phonon scattering, with one isotope of each element and in grains, but is held at 0.50 W/(m K).", "By the fitted force constants, the lowest optical mode at Γ is 146 cm⁻¹, with 87% of its kinetic energy on Mo and 13% on O; and the lowest mode of the waves that double the cell, at L, is 86 cm⁻¹, moving the atoms mostly across the wavevector, with 75% of its kinetic energy on Mo and 23% on O.", "A separate calculation of its harmonic spectrum, by frozen waves, found no imaginary mode at its own wavevectors.", "The remaining notes are on the crystal's structure and ground state.", "In its magnetic order, a distortion strains the crystal by up to 1.0% and shifts atoms by up to 0.04 Å, which is averaged out in the structure that is given.", "A U works against bonds between atoms of Mo or W, and favours moments in their place: in our tests with r²SCAN, it removed the pairs of MoO₂'s measured structure, and took the real La₂Mo₂O₇ from 9 to 67 meV per atom above the hull. Here such atoms have moments and lie near enough to bond, so those moments, the structure and any gap may be false, and the crystal may seem more stable than it is."]}, "run_times": {"this_property": ["Drawing of randomly displaced supercells: 2 s on 4 vCPUs (AMD EPYC).", "r²SCAN+U single point, 26 runs (spin-polarised): from 18 s (112 atoms, 2 k-points) to 2.0 min (140 atoms, 4 k-points) on 16 vCPUs (AMD EPYC), summing to 18 min.", "PBEsol+U single point, 2 runs (28 atoms, spin-polarised): 30 s (36 k-points) and 83 s (108 k-points) on 4 vCPUs.", "PBEsol+U relaxation (28 atoms, 36 k-points, spin-polarised, 6 steps): 20 s on 4 vCPUs (AMD EPYC 9R45).", "PBEsol+U single point with band energies (28 atoms, 108 k-points, bands at 42 k-points, spin-polarised): 19 s on 16 vCPUs (AMD EPYC).", "PBEsol+U single point with band energies (28 atoms, 108 k-points, bands at 12 k-points, spin-polarised): 52 s on 4 vCPUs (Intel Xeon 6975P-C).", "PBEsol+U DFPT permittivity and Born charges with their ground state (28 atoms, 75 k-points, 144-point k-mesh for the field's response in a reduced basis, spin-polarised): 4.0 min on 16 vCPUs (AMD EPYC).", "phono3py and FourPhonon, phonon Boltzmann transport with three-phonon scattering and randomly sampled four-phonon processes, after a fit of force constants to given forces (14 atoms, 729 three-phonon q-points): 3.1 min on 16 vCPUs (Intel Xeon).", "Together these used 7.1 vCPU-hours."]}}